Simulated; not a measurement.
{"formula": "NaRhP2O7", "space_group": "P2_1", "property": "band gap", "method": {"name": "HSE06, without phonons or spin–orbit coupling, but for the values that name the coupling", "program": "dft", "known_error": "In our tests on 13 compounds of Ru, Rh or Os without moments, to which it gave under 2.3 eV, HSE06's gap was always wider than the measured one, by 0.35 eV on average."}, "notes": ["If this gap lies between the filled and the empty d levels of Rh, excitations within that shell can absorb light far below it.", "HSE06's band edges were sought on its k-mesh, at points where the ground state's bands lie at or near their edges, and where its own levels pointed to a narrower gap. So a place that symmetry doesn't fix is usually taken from those bands, and is only rough.", "Coordinates of k are in the reciprocal axes of the conventional cell."], "structure": {"cell": {"a": 4.811, "b": 7.967, "c": 7.121, "beta": 106.97}, "sites": [["Na", "2a", 0.206, 0, 0.2481], ["Rh", "2a", 0.2242, 0.5639, 0.2298], ["P", "2a", 0.2171, 0.8289, 0.6159], ["P", "2a", 0.3908, 0.2603, 0.9919], ["O", "2a", 0.0571, 0.3574, 0.3233], ["O", "2a", 0.1412, 0.7244, 0.4315], ["O", "2a", 0.1752, 0.1171, 0.9491], ["O", "2a", 0.2583, 0.4341, 0.9925], ["O", "2a", 0.379, 0.9896, 0.594], ["O", "2a", 0.4038, 0.7665, 0.1347], ["O", "2a", 0.4308, 0.7146, 0.7841]], "relaxed_in": "r²SCAN", "starting_structure": "a guess, made by putting other elements into another crystal's structure, and relaxing or resizing it with learned potentials"}, "values": {"band_gap_eV": 3.52, "gap_type": "indirect", "valence_top_at": "zone-boundary point k = (0.5, 0, −0.5)", "conduction_bottom_at": "near k = (0.24, 0, 0.22)", "least_direct_gap_eV": 3.67, "least_direct_gap_at": "zone-boundary point k = (0.5, 0, −0.5)", "band_gap_with_spin_orbit_eV": 3.52}, "ground_state": {"method": "r²SCAN", "program": "dft", "energy_above_hull_meV_per_atom": 0, "band_gap_eV": 1.88, "magnetic_order": "none"}, "notes_on_the_results": {"notes": ["Spin–orbit coupling doesn't change the gap in r²SCAN on this structure, and so is taken not to change HSE06's."]}, "run_times": {"this_property": ["HSE06 single point with band energies (22 atoms, 45 k-points, bands at 9 k-points): 22 s on 16 vCPUs (AMD EPYC).", "r²SCAN+SOC single point with band energies (22 atoms, 45 k-points, with a search for the band edges over many further k-points): 41 s on 16 vCPUs (AMD EPYC).", "Together these used 17 vCPU-minutes.", "Of these, the runs added for a study of the band edges with spin–orbit coupling (methods run: r²SCAN+SOC) used 11 vCPU-minutes.", "A calculation may also rest on runs that weren't added for it."]}}